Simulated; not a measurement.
{"fragment": "OOH", "formula": "HO2", "covered_by": "PF3*, 3 in the cell, or 2.9 a nm²", "face": "Ru(0001)", "about": "Part of a network of reactions for the thermal atomic layer deposition of Ru on itself. The slab was cut from the crystal at rev-vdW-DF2's lattice (a = 2.711, c = 4.276 Å), and is 6.4 Å thick, with its lowest 50% of atoms held. In rev-vdW-DF2's tests of this slab with Cl, CO and an adatom, a finer k-mesh than the energies' moved an energy of adsorption by up to 0.01 eV (0.5%), a wider cell (where the site was the same) by 0.01 eV (0.6%), and more held layers by 0.07 eV (3.3%), where the percentages are of those energies' mean size.", "method": "Plane-wave PAW DFT in our DFT code. rev-vdW-DF2 made the structures and vibrations, from starts that learned potentials proposed, and r²SCAN+rVV10, optB88-vdW and RPBE are single points on those structures. optB88-vdW is close kin to rev-vdW-DF2, so their agreement shows little. RPBE has no dispersion, so it binds large fragments too weakly, to the slab and to each other. A star marks what is adsorbed. Energies are electronic, with no zero-point energy unless they say so. PET-MAD ran with D3 dispersion. The slab is Ru64, with its lowest 32 atoms held, in a cell of 1.02 nm² by 22.5 Å, with a dipole correction. Its k-mesh is 2×2 shifted for structures and 3×3 shifted for energies, which are extrapolated from a Gaussian smearing of 0.2 eV. Each energy had a search for lower electronic states. rev-vdW-DF2's also tested for a magnet, and the other methods have spin only where it found one. In a bond or a structure the slab's atoms are marked (s) and the layer's (l), and z is from the slab's highest atom under the layer alone. Atoms count as bonded within 1.22 times the sum of their covalent radii plus 0.1 Å, and hollows of different stacking aren't told apart. Wavenumbers are with the slab held still, so by the reduced mass the stretch of a bond to one of its atoms is too low, by up to about half where that atom is much the lighter. The layer is held still too, so the stretch of a heavy atom's bond to one of its light atoms can be several times too low. The layer's copies are spectators, and whatever the equation names is added to them. Every structure has that same count, which stay whole on the slab but are arranged anew, and its energy is taken against the layer alone, as its own search arranged it, which needn't be the lowest way. What is added can squeeze the spectators into the rest of a small cell, which can cost more than on a wide face at this coverage. Only a metal atom that is added, bare or in a complex, may bond to spectators, and not if one of its ligands is their like. Any other bond to one counts as another species, and so as another step. Whether such a layer would form, or last at a process's temperature, isn't tested here.", "the_layer_alone_in_rev-vdW-DF2": {"copies_by_their_bonds": {"P to 1 Ru": 3}}, "known_errors": ["Against 9 binding energies of H, O and small molecules on Ru, Rh and Ir, derived from measurements, the mean absolute error was 0.33 eV (29% of the mean size) in rev-vdW-DF2, 0.49 (43%) in r²SCAN+rVV10, 0.33 (29%) in optB88-vdW and 0.29 (25%) in RPBE. In rev-vdW-DF2, all of them were too strong. RPBE's error is mostly that of NH₃ and two alkanes, which it binds too weakly or not at all. In rev-vdW-DF2, 7 differences between them of over 0.2 eV (0.61 on average) were 25% off, and 100% had the right sign. So rev-vdW-DF2 missed our pass mark (0.2 eV and 25%, with differences under 50% off and 85% right in sign). Trends between faces are barely tested. No measured case had a halogen, a precursor or a large ligand, or was on Mo or a compound.", "That check is of clean faces. Among spectators only two values were checked, water's binding among O on Ru and CO's barrier to burning among O on Rh (with 0.44 of a layer, against the measured 0.5), and the mean absolute error was 0.18 eV (20% of the mean size) in rev-vdW-DF2, 0.33 (37%) in r²SCAN+rVV10, 0.18 (21%) in optB88-vdW and 0.27 (30%) in RPBE. These are too few for a pass.", "A lower arrangement may exist. A fragment that is no step's reactant has seldom had such a start.", "Of 161 random states and tops on covered faces, a search twice as long from another seed found one lower by over 0.1 eV for 29 (18%), by 1.12 eV at most, and only a higher one for 25. It found one for 1 of the 2 that had none.", "In 14 random cases with no spin in the narrower cells, VASP's r²SCAN+rVV10 gave the saddles' heights over their two ends within 0.008 eV of this program's on average (1.0% of their mean size), and 0.04 eV at worst."], "search": "The learned potential PET-MAD relaxed 72 starts, and then 32 changes to the lowest. One more had DFT's state on the clean face, held while the spectators settled. Some were set aside, as it broke up (30 starts). Another learned potential relaxed the lowest again. DFT relaxed 6 of the proposed structures.", "reaction": "2 H2O(g) → OOH* + 1.5 H2(g)", "its_energy_eV": {"covered": {"rev-vdW-DF2": 2.6, "r²SCAN+rVV10": 2.74, "optB88-vdW": 2.48, "RPBE": 3.32, "range": "0.84 eV, 30% of their mean size (0.26 eV without RPBE)", "signs": "agree"}, "clean": {"rev-vdW-DF2": 2.63, "r²SCAN+rVV10": 2.83, "optB88-vdW": 2.52, "RPBE": 3.23}}, "rise_from_the_clean_face_eV": {"rev-vdW-DF2": -0.03, "r²SCAN+rVV10": -0.1, "optB88-vdW": -0.03, "RPBE": 0.09, "range": "0.19 eV, of values near zero (0.07 eV without RPBE)", "signs": "differ, but only by RPBE's"}, "in_rev-vdW-DF2": {"bonded": "O to 3 Ru", "bonded_on_the_clean_face": "O to 3 Ru", "bonds_to_the_slab_Å": {"O1–Ru(s)": [2.11, 2.12, 2.17]}, "own_bonds_Å": {"O1–O2": 1.56, "O2–H3": 0.98}, "bader_charge_e": -0.59, "bader_charges_e": {"O1": -0.6, "O2": -0.56, "H3": 0.56}, "work_function_eV": {"the_layer_alone": 5.68, "with_it": 5.59}, "wavenumbers_cm-1": "75 99 222 272 328 337 383 1193 3584", "to_the_nearest_spectators_Å": ["H3–F(l) 2.16", "O2–F(l) 3.27", "O2–F(l) 3.96"], "structure_Å": "O1 0.00 0.00 1.38; O2 0.26 -0.01 2.91; H3 -0.67 0.10 3.21; Ru(s) -0.04 -1.53 -0.08; Ru(s) -1.37 0.82 -0.10; Ru(s) 1.30 0.76 -0.09; F(l) -2.80 0.40 3.00; F(l) 1.23 3.11 2.95; F(l) 2.99 -2.88 2.96"}, "doubts": ["Some of these results are doubtful; see the notes after them."], "notes_on_the_results": {"doubts": ["In rev-vdW-DF2 4 of 6 starts of OOH* didn't stay as they were. The lowest of those became OH* + O*, 3.49 eV below the given state, which may be short-lived.", "OOH* on the clean face has no bond to the surface, but a Bader charge of -0.75 e in rev-vdW-DF2. The energy of such a transfer of charge depends on the cell's area, and these functionals tend to overstate it.", "In rev-vdW-DF2 1 of 3 starts of OOH* on the clean face didn't stay as they were. The lowest of those became OH* + O*, 3.61 eV below the given state, which may be short-lived."]}, "run_times": ["a search for a fragment's layers with the learned potential PET-MAD (96 atoms): 1,696 s on 16 vCPUs (AMD EPYC).", "anneals by molecular dynamics, and relaxations with a learned potential, and not DFT (76 atoms): 89 s on one shared H100.", "relaxations with a learned potential, and not DFT, 2 runs (76 to 79 atoms): 2 s each on one shared H100.", "rev-vdW-DF2 relaxation of a slab in our DFT code, 10 runs (76 to 79 atoms): 71 to 841 s each on 16 vCPUs (AMD EPYC, Intel Xeon).", "rev-vdW-DF2 single point on a slab in our DFT code, with a search for lower electronic states, 3 runs (76 to 79 atoms): 54 to 275 s each on 16 vCPUs (AMD EPYC, Intel Xeon).", "a search for a fragment's poses with the learned potential PET-MAD (67 atoms): 261 s on 16 vCPUs (AMD EPYC).", "a search for a fragment's poses among spectators with the learned potential PET-MAD (79 atoms): 472 s on 16 vCPUs (Intel Xeon).", "a search for spectators' places around a held fragment with the learned potential PET-MAD (79 atoms): 135 s on 16 vCPUs (AMD EPYC).", "r²SCAN+rVV10 single point on a slab in our DFT code, with a search for lower electronic states, 2 runs (76 to 79 atoms): 126 to 200 s each on 16 vCPUs (AMD EPYC).", "optB88-vdW single point on a slab in our DFT code, with a search for lower electronic states, 2 runs (76 to 79 atoms): 47 to 129 s each on 16 vCPUs (AMD EPYC, Intel Xeon).", "RPBE single point on a slab in our DFT code, with a search for lower electronic states, 2 runs (76 to 79 atoms): 32 to 53 s each on 16 vCPUs (AMD EPYC, Intel Xeon).", "rev-vdW-DF2 force constants of an adsorbate by finite differences in our DFT code (79 atoms): 194 s on 16 vCPUs (AMD EPYC)."]}